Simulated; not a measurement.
{"formula": "BaSnS2", "space_group": "P2_1/c", "property": "relaxed structure and ground state", "method": {"name": "r²SCANh", "program": "dft", "in_general": "The crystal is relaxed with density functional theory in a plane-wave PAW code, using r²SCANh, a hybrid of r²SCAN with a tenth of exact exchange, with spin. DFT starts from a learned potential's guess (PET-MAD or PET-OMat) where that lies near the starting structure, and from the starting structure too where the guess goes far. A few collinear magnetic orders are tried wherever a moment survives, and the relaxation keeps the starting symmetry unless such an order lowers it. All this is at 0 K, for perfectly ordered crystals, without zero-point energy, spin–orbit coupling, a Hubbard U or long-range dispersion forces. Here r²SCAN relaxes each crystal first and searches its magnetic orders. r²SCANh then relaxes it again on a coarser k-mesh, and its energy is corrected to the usual mesh by the change that r²SCAN shows between the two. That leaves an error of about 2 meV per atom in an insulator, and up to 20 in a metal. Where both functionals give a crystal no moments and a gap of over 0.15 eV, and r²SCAN shows that the coarser mesh displaces its structure, that is corrected in the same way."}, "values": {"volume_Å3_per_atom": 29.58, "density_g_per_cm3": 4.49, "formation_energy_eV_per_atom": -1.526, "band_gap_eV": 2.45, "least_direct_gap_eV": 2.53, "magnetic_order": "none"}, "structure": {"cell": {"a": 6.132, "b": 12.318, "c": 6.305, "beta": 96.36}, "sites": [["Ba", "4e", 0.0559, 0.1212, 0.2559], ["Sn", "4e", 0.4618, 0.6317, 0.708], ["S", "4e", 0.1242, 0.1238, 0.7615], ["S", "4e", 0.4319, 0.6644, 0.1111]], "relaxed_in": "r²SCANh", "starting_structure": "a measured one from the Crystallography Open Database", "before_relaxation": {"space_group": "P2_1/c", "cell": {"a": 6.085, "b": 12.14, "c": 6.236, "beta": 97.06}, "sites": [["Ba", "4e", 0.0567, 0.1204, 0.2589], ["Sn", "4e", 0.4588, 0.6307, 0.6982], ["S", "4e", 0.1249, 0.1239, 0.7668], ["S", "4e", 0.4301, 0.6619, 0.1084]]}}, "measured": ["Measured at an unlisted temperature: a = 6.085 Å, b = 12.140 Å, c = 6.236 Å and β = 97.06° (Iglesias and Steinfink, Acta Crystallographica B 29, 1480, 1973; COD 2106986). The relaxed volume is 3.5% larger. In the measured cell, the relaxed fractional coordinates put every atom within 0.07 Å of its measured place."], "notes_on_the_results": {"notes": ["Relaxed BaSnS₂: space group P2_1/c, 16 atoms in the primitive cell, 29.58 Å³ per atom, 4.49 g/cm³", "Neighbours: Ba has 6 S at 3.17 to 3.24 Å. Sn has 3 S (1 at 2.53, 1 at 2.59 and 1 at 2.60 Å) [SnS₃ trigonal pyramid]. S1 has 1 Sn at 2.53 Å and 4 Ba (2 at 3.17, 1 at 3.19 and 1 at 3.21 Å). S2 has 2 Sn at 2.59 and 2.60 Å (112° apart) and 2 Ba at 3.20 and 3.24 Å.", "Formation energy: −1.526 eV per atom, from bcc Ba (space group Im-3m), grey Sn (space group Fd-3m) and orthorhombic S₈ (space group Fddd).", "Magnetism: no moments.", "r²SCAN had relaxed the crystal to 29.66 Å³ per atom.", "Band gap (r²SCANh): 2.45 eV, indirect, from a point near k = (0.48, 0, −0.33) to the zone-boundary point k = (0.5, 0, 0). The least direct gap is 2.53 eV, at the zone-boundary point k = (0.5, 0, 0). On this structure r²SCAN's gap is 1.99 eV, and its least direct gap is 2.07 eV. Here k is in the reciprocal axes of the conventional cell."]}, "run_times": {"this_calculation": ["r²SCAN single point, 3 runs (16 atoms): from 6 s (12 k-points) to 15 s (18 k-points, spin-polarised) on 4 vCPUs (AMD EPYC), summing to 27 s.", "r²SCAN single point, 3 runs (16 atoms, 84 k-points): 6 to 9 s each on 16 vCPUs, summing to 22 s.", "r²SCAN relaxation, 2 runs (16 atoms): 12 s (18 k-points, 7 steps) and 25 s (84 k-points, 6 steps) on 16 vCPUs (Intel Xeon).", "r²SCAN relaxation (16 atoms, 12 k-points, 5 steps): 12 s on 4 vCPUs (AMD EPYC).", "r²SCANh relaxation (16 atoms, 12 k-points, 5 steps): 32 s on 16 vCPUs (AMD EPYC).", "r²SCANh single point (16 atoms, 12 k-points): 11 s on 16 vCPUs (AMD EPYC).", "r²SCAN single point with band energies, 2 runs (16 atoms, 18 k-points): 8 s (bands at 38 k-points) and 10 s (bands at 64 k-points) on 16 vCPUs.", "r²SCAN single point with band energies (16 atoms, 18 k-points, bands at 22 k-points): 13 s on 4 vCPUs (AMD EPYC).", "r²SCANh single point with band energies (16 atoms, 18 k-points, bands at 2 k-points): 16 s on 16 vCPUs (AMD EPYC).", "Together these used 40 vCPU-minutes."]}}